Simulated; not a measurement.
{"formula": "Ba3SbP", "space_group": "Cmmm", "property": "effective masses", "method": {"name": "r²SCAN+rVV10 without spin–orbit coupling or phonons, as the bare bands' conductivity masses, averaged over each edge's carriers at 300 K", "program": "The DFT code and BoltzTraP2 26.3.1", "known_error": "Our tests don't cover masses that fail their checks, or that are from a gap under 0.1 eV."}, "notes": ["Carrier masses, by BoltzTraP2 on the DFT code's bands in r²SCAN+rVV10 without spin–orbit coupling, whose gap is 0.08 eV. They are averaged over the carriers in all of a band edge's valleys at 300 K, with one relaxation time. The figures in these notes are only a guide, and aren't given as values."], "caution": "Some of these results are doubtful; see the notes after them.", "structure": {"cell": {"a": 10.999, "b": 16.091, "c": 4.676}, "sites": [["Ba", "4i", 0, 0.3442, 0], ["Ba", "8q", 0.1899, 0.1176, 0.5], ["Sb", "2a", 0, 0, 0], ["Sb", "2c", 0.5, 0, 0.5], ["P", "4e", 0.25, 0.25, 0]], "relaxed_in": "r²SCAN+rVV10", "starting_structure": "a calculated one from the Alexandria database"}, "values": {"electron_mass_mₑ": null, "hole_mass_mₑ": null}, "ground_state": {"method": "r²SCAN+rVV10", "program": "dft", "energy_above_hull_meV_per_atom": 86, "magnetic_order": "none"}, "notes_on_the_results": {"notes": ["Electrons, whose edge lies at Γ: 0.11 mₑ along c, 0.53 along b and 0.84 along a, with a harmonic mean of 0.25. Their density-of-states mass, with all bands and valleys, is 0.31 mₑ. At the edge's own wavevector, the next band lies 0.54 eV higher. Among the states within 0.1 eV of the edge, that vertical distance falls to about 0.49 eV.", "Holes, whose edge lies at Γ: 0.079 mₑ along c, 0.75 along b and 1.40 along a, with a harmonic mean of 0.20. Their density-of-states mass, with all bands and valleys, is 0.38 mₑ. At the edge's own wavevector, the next band lies 0.35 eV lower. Among the states within 0.1 eV of the edge, that vertical distance falls to about 0.26 eV.", "With a gap under 0.1 eV the masses are unsure, since a slight error in the levels could close it, or change a light mass greatly.", "The remaining notes are on the crystal's structure and ground state.", "Another structure of this formula, one from Alexandria in space group P2_1/c, lies 56 meV per atom below the crystal.", "In r²SCAN+rVV10, a gap as narrow as this crystal's is often half the real one, or less."]}, "run_times": {"this_property": ["r²SCAN+rVV10 single point with band energies, 6 runs (10 atoms, 120 k-points): from 8 s (bands at 148 k-points) to 24 s (bands at 320 k-points) on 16 vCPUs, summing to 78 s.", "BoltzTraP2, band interpolation and Boltzmann transport (10 atoms, 4 bands, 483 irreducible k-points): 12 s on 4 vCPUs (AMD EPYC).", "Together these used 22 vCPU-minutes."]}}